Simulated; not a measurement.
{"formula": "Rh(O2)F4", "space_group": "P-1", "property": "refractive index and optical absorption", "method": {"name": "r²SCAN+rVV10 by independent particles, moved to HSE06's gap, without excitons, local fields, phonons or spin–orbit coupling", "program": "dft", "known_error": "We have no test on magnets, and in our tests on 54 other crystals with direct gaps over 1.2 eV, it missed the refractive index measured below the gap by 3% on average."}, "notes": ["Local fields, which are strong in an O–O pair, would lower the index most along its bond, and can halve the birefringence.", "The onsets share the error of HSE06's gap. In our one test on a magnet of a 4d or 5d metal HSE06's gap was about 2 eV wider than the measured one, and in 44 magnetic insulators of 3d metals it missed by 0.7 eV on average.", "The remaining notes are on the crystal's structure and ground state.", "Without a U, the gap in r²SCAN+rVV10 of a compound with moments on an open d shell can be several times too narrow.", "r²SCAN+rVV10 can choose the wrong magnetic order, or give one to a crystal that really has none."], "caution": "Some of these results are doubtful; see the notes after them.", "structure": {"cell": {"a": 3.055, "b": 4.475, "c": 8.004, "alpha": 62.94, "beta": 87.61, "gamma": 90.79}, "sites": [["Rh", "1a", 0, 0, 0], ["O", "2i", 0.4871, 0.1259, 0.5074], ["F", "2i", 0.0155, 0.8232, 0.8287], ["F", "2i", 0.4852, 0.7133, 0.1372]], "relaxed_in": "r²SCAN+rVV10", "starting_structure": "a calculated one from the Alexandria database"}, "values": {"refractive_index_at_long_wavelengths": 2.87, "electronic_permittivity": 8.26, "refractive_index_at_589_nm": 1.46, "refractive_index_at_589_nm_by_polarisation": {"at 30° from c": 0.84, "at 37° from a": 1.57, "at 32° from b": 1.79}, "birefringence_at_long_wavelengths": 2.524, "birefringence_at_589_nm": 0.952, "abbe_number": null, "onset_of_direct_absorption_at_1_per_μm_eV": 0.75, "onset_above_band_gap_eV": 0.05, "onset_of_direct_absorption_at_10_per_μm_eV": 0.75, "direct_absorption_at_589_nm_per_μm": 1.5, "efficiency_of_an_ideal_solar_cell_0.5_μm_thick_by_direct_absorption_percent": 16.9}, "ground_state": {"method": "r²SCAN+rVV10", "program": "dft", "energy_above_hull_meV_per_atom": 47, "magnetic_order": "antiferromagnetic"}, "notes_on_the_results": {"notes": ["Every transition is moved up by 0.52 eV, which makes the least direct gap 0.75 eV, as in HSE06. The band gap in HSE06 is 0.70 eV, and without phonons nothing is absorbed between the two.", "The transition across r²SCAN+rVV10's least direct gap is weak: its Kane energy 2|p|²/m is 0.08 eV, as a mean over polarisations. No transition at that point up to 3.0 eV higher has a mean Kane energy of 1 eV. But absorption is strong just above that gap, so the transition across the least direct gap doesn't describe the edge.", "Some polarisation reaches 1 per μm at 0.75 eV, and at 1.28 eV all of them do, a spread of 0.53 eV. The first polarisation lies at 23° from c and the last at 38° from b, 89° apart.", "Up to 8 eV, the mean ε₂, smoothed by 0.1 eV, has 5 peaks, of which the lowest in energy and the most prominent are 22 at 0.8 eV, 0.79 at 1.9 eV, 2.8 at 3.2 eV and 6.5 at 7.1 eV.", "Light of 589 nm lies above the direct gap, so the index there is the real part of a complex one, which we haven't tested and which can change fast with the wavelength. The mean index rises by 0.2233 from 656 to 486 nm, for an Abbe number of 2.1, which doesn't count, since the crystal absorbs at or near those wavelengths.", "Sunlight (AM1.5G) offers 60.5 mA/cm² above the band gap of 0.70 eV, of which a film 500 nm thick on a mirror, with no reflection at its front, absorbs 43.9. With only the radiative loss of a perfect absorber with that gap, a film's efficiency would be 16.9%. That is as uncertain as the absorption near the edge.", "The shift exceeds the gap that it corrects, so the strength of the absorption near the edge is uncertain. Where that absorption is strong, the index is uncertain too, even at long wavelengths. In a magnet one shift for all transitions is crude, and those within an ion's own shell, which colour many such crystals, are missing. Local fields would lower the index and the absorption most for light polarised perpendicular to its chains.", "The remaining notes are on the crystal's structure and ground state.", "The crystal's relaxation moved far from the starting structure.", "The ground state leaves out spin–orbit coupling, which is strong on Rh, and can change or remove the moments, and with them the order and any gap."]}, "run_times": {"this_property": ["HSE06 single point with band energies, 3 runs (14 atoms, 45 k-points, spin-polarised): from 39 s (bands at 9 k-points) to 44 s (bands at 14 k-points) on 16 vCPUs (AMD EPYC), summing to 2.1 min.", "PBEsol+U single point, 6 runs (14 atoms, 18 k-points, spin-polarised): 7 to 10 s each on 4 vCPUs (AMD EPYC), summing to 49 s.", "PBEsol+U search for the lowest filling of the orbitals (14 atoms, 18 k-points, spin-polarised, light settings): 44 s on 4 vCPUs (AMD EPYC).", "r²SCAN+rVV10 single point with independent-particle optics (14 atoms, 210 k-points, 105-point k-mesh for the optics, 110 bands, k·p interpolation between the k-points, spin-polarised): 46 s on 16 vCPUs (AMD EPYC).", "r²SCAN+rVV10 single point with independent-particle optics (14 atoms, 210 k-points, 1 k-point for the optics, 27 empty bands, spin-polarised): 40 s on 16 vCPUs (AMD EPYC).", "Together these used 63 vCPU-minutes."]}}